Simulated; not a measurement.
{"formula": "Tl3Mg2USe6", "space_group": "C2/m", "property": "magnetic ground state among collinear orders", "method": {"name": "r²SCAN+rVV10", "program": "dft", "known_error": "On compounds of Ce, Yb and the actinides in our tests, it told rightly whether a magnet has a net moment or is an antiferromagnet in 29 of 41, and gave moments to 30 of 43 that have no magnetic order. Its competing phases and elements may have used any of our builds. Put on one zero, their energies agreed within 0.13 meV per atom in nine of ten, but about one magnetic run in fifty ended in another state."}, "notes": ["The moments are spins alone, and a site's is that within a sphere whose radius is about 0.4 of its atom's shortest bond.", "A label such as Se1 counts that element's sites, in the structure's order.", "The values with spin–orbit coupling rest on a further run, with no atom moved and the spins started along c. All the others leave it out. A small change in an actinide's spin doesn't show that the coupling matters little.", "A partly filled 5f shell has several states in r²SCAN, and a calculation can end in one that is up to 0.1 eV per atom above the lowest, with another gap and another ranking of the magnetic orders.", "The moments on uranium are the spins alone, without the orbital moment, which opposes the spin and is usually as large or larger. The real moments on uranium, and their order, may be quite different, or they may vanish.", "r²SCAN puts the filled 5f levels of uranium too high and the empty ones too low, so the real gap may be much wider than r²SCAN's."], "caution": "Some of these results are doubtful; see the notes after them.", "values": {"magnetic_order": "antiferromagnetic", "kind_of_order_is_decided_in_this_method": true, "net_moment_μB_per_formula_unit": 0.0, "site_moments_μB": {"U": [1.39, -1.39], "Se1": [0.05, -0.05], "Se2": [0.06, -0.06]}, "with_spin_orbit": {"sizes_of_spin_moments_μB": {"U": 1.26}}, "without_it_on_the_same_k_points": {"sizes_of_spin_moments_μB": {"U": 1.39}}, "list_of_orders": [{"order": "the ground state's order (spins opposed in none of the U–U pairs at 6.90 Å and all at 8.04 Å)", "energy_meV_per_magnetic_atom": -7.3}, {"order": "spins opposed in 2/3 of the U–U pairs at 6.90 Å and all at 8.04 Å", "energy_meV_per_magnetic_atom": -5.7}, {"order": "spins opposed in 2/3 of the U–U pairs at 6.90 Å and none at 8.04 Å", "energy_meV_per_magnetic_atom": -5.4}, {"order": "parallel spins", "energy_meV_per_magnetic_atom": 0}]}, "structure": {"cell": {"a": 6.9, "b": 11.954, "c": 8.041, "beta": 106.56}, "sites": [["Tl", "2a", 0, 0, 0], ["Tl", "4g", 0, 0.333, 0], ["Mg", "4h", 0, 0.1667, 0.5], ["U", "2d", 0, 0.5, 0.5], ["Se", "4i", 0.235, 0, 0.7008], ["Se", "8j", 0.2323, 0.3342, 0.6988]], "relaxed_in": "r²SCAN+rVV10", "starting_structure": "a calculated one from the Alexandria database"}, "ground_state": {"method": "r²SCAN+rVV10", "program": "dft", "energy_above_hull_meV_per_atom": 0}, "notes_on_the_results": {"notes": ["By their coarse meshes of k-points, the list's energies can be several meV off.", "Spins are parallel out to 6.90 Å, and opposed in all of the U–U pairs at 8.04 Å and in all at 8.98 Å. The spins form alternating (001) layers, 7.7 Å apart. With its spins parallel, the net moment is 1.00 μB per formula unit, which counts the spin outside the spheres too.", "This is the lowest state found from seven collinear starts. The list's distances and energies, per U, are from rougher runs with fewer k-points, on the structure relaxed from parallel spins. With the full k-points, and relaxed only where that promised a gain, this state lies 7.3 meV per U below parallel spins. Relaxing this order promised next to no gain, so its structure is the one to which the parallel start relaxed. The list leaves out the state without moments, which lies at +684."]}}